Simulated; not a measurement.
{"formula": "La(OH)Se", "space_group": "P2_1/m", "property": "spin–orbit splittings at the band edges", "method": {"name": "r²SCAN with spin–orbit coupling", "program": "dft", "known_error": "In our tests on 11 semiconductors with no atom heavier than tellurium, r²SCAN's split-off energies were typically 5% under the measured ones (in Carrier and Wei, arXiv:cond-mat/0403409), while its gaps are usually too narrow, and its spin splittings have had only one test against measurement (Sakano et al., arXiv:1205.3005)."}, "notes": ["The bands, and so the gap, were made self-consistent with spin–orbit coupling, with no atom moved.", "The crystal has an inversion, which with time reversal keeps every level twofold, so no band's spins are split.", "Coordinates of k are in the reciprocal axes of the conventional cell.", "The remaining notes are on the crystal's structure and ground state.", "The gap in r²SCAN is typically 20 to 30% too narrow, by our tests."], "structure": {"cell": {"a": 5.978, "b": 4.265, "c": 6.804, "beta": 114.19}, "sites": [["La", "2e", 0.1505, 0.25, 0.2825], ["O", "2e", 0.8276, 0.25, 0.9072], ["H", "2e", 0.6621, 0.25, 0.9001], ["Se", "2e", 0.6882, 0.25, 0.3575]], "relaxed_in": "r²SCAN", "starting_structure": "a calculated one, made by putting other elements into a structure from the Materials Project or the Crystallography Open Database and relaxing it with the learned potential PET-OMat"}, "values": {"r²SCAN_gap_without_the_coupling_eV": 2.8, "r²SCAN_gap_with_the_coupling_eV": 2.69, "valence_top_at": "zone-boundary point k = (0, 0, 0.5)", "conduction_bottom_at": "near k = (0, 0.35, 0)", "valence_spin_splitting_meV": 0, "valence_spin_splitting_coefficient_α_eV_Å": 0, "conduction_spin_splitting_meV": 0, "conduction_spin_splitting_coefficient_α_eV_Å": 0}, "ground_state": {"method": "r²SCAN", "program": "dft", "energy_above_hull_meV_per_atom": 0, "magnetic_order": "none"}, "notes_on_the_results": {"notes": ["Without the coupling, neither edge is a threefold level that lies clear of the other bands, so no split-off energy is given."]}, "run_times": {"this_property": ["r²SCAN+SOC single point with band energies (8 atoms, 60 k-points, with a search for the band edges over many further k-points): 8 s on 16 vCPUs (AMD EPYC)."]}}